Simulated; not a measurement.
{"formula": "PaICl", "space_group": "C2/m", "property": "magnetic ground state among collinear orders", "method": {"name": "r²SCAN+rVV10", "program": "dft", "known_error": "On compounds of Ce, Yb and the actinides in our tests, it told rightly whether a magnet has a net moment or is an antiferromagnet in 29 of 41, and gave moments to 30 of 43 that have no magnetic order. Its competing phases and elements may have used any of our builds. Put on one zero, their energies agreed within 0.13 meV per atom in nine of ten, but about one magnetic run in fifty ended in another state."}, "notes": ["The moments are spins alone, and a site's is that within a sphere whose radius is about 0.4 of its atom's shortest bond.", "The values with spin–orbit coupling rest on a further run, with no atom moved and the spins started along c. All the others leave it out.", "Few compounds of Pa have been made, so a missing competing phase is likelier than usual.", "A partly filled 5f shell has several states in r²SCAN, and a calculation can end in one that is up to 0.1 eV per atom above the lowest, with another gap and another ranking of the magnetic orders.", "The moments on protactinium are the spins alone, without the orbital moment, which opposes the spin and is usually as large or larger. The real moments on protactinium, and their order, may be quite different, or they may vanish.", "r²SCAN puts the filled 5f levels of protactinium too high and the empty ones too low, so the real gap may be much wider than r²SCAN's, as it was by 1.5 to 2 eV in our tests of three dioxides."], "caution": "Some of these results are doubtful; see the notes after them.", "values": {"magnetic_order": "antiferromagnetic", "kind_of_order_is_decided_in_this_method": true, "net_moment_μB_per_formula_unit": 0.0, "site_moments_μB": {"Pa": [0.97, -0.97]}, "with_spin_orbit": {"sizes_of_spin_moments_μB": {"Pa": 0.84}}, "without_it_on_the_same_k_points": {"sizes_of_spin_moments_μB": {"Pa": 0.97}}, "list_of_orders": [{"order": "spins opposed in all of the Pa–Pa pairs at 3.54 Å, none at 3.66 Å and all at 7.66 Å", "energy_meV_per_magnetic_atom": -3.1}, {"order": "the ground state's order (spins opposed in all of the Pa–Pa pairs at 3.54 Å, none at 3.66 Å and none at 7.66 Å)", "energy_meV_per_magnetic_atom": -3.1}, {"order": "spins opposed in none of the Pa–Pa pairs at 3.54 Å, none at 3.66 Å and all at 7.66 Å (0.7 μB on Pa)", "energy_meV_per_magnetic_atom": -0.1}, {"order": "parallel spins (0.7 μB on Pa)", "energy_meV_per_magnetic_atom": 0}]}, "structure": {"cell": {"a": 15.776, "b": 3.679, "c": 6.276, "beta": 105.71}, "sites": [["Pa", "4i", 0.2498, 0, 0.2388], ["I", "4i", 0.4016, 0, 0.689], ["Cl", "4i", 0.1235, 0, 0.8279]], "relaxed_in": "r²SCAN+rVV10", "starting_structure": "a calculated one from the Alexandria database"}, "ground_state": {"method": "r²SCAN+rVV10", "program": "dft", "energy_above_hull_meV_per_atom": 72}, "notes_on_the_results": {"notes": ["By their coarse meshes of k-points, the list's energies can be several meV off.", "Spins are opposed in all of the Pa–Pa pairs at 3.52 Å and in none at 3.68 Å.", "This is the lowest state found from 18 collinear starts. The list's distances and energies, per Pa, are from rougher runs with fewer k-points, on the structure relaxed from parallel spins. With the two compared states relaxed and with the full k-points, this state lies 14.4 meV per Pa below parallel spins. The list leaves out further states, from +4.5 up.", "This order ends lower than in the list, after a relaxation that strains the crystal by up to 1.2%."]}}